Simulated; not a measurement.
{"material": "amorphous ZrSiO₄", "defect": "P in place of Si", "method": "These results are calculated by density functional theory, in the hybrid HSE06 unless a key names another functional. The film is modelled by 6 periodic cells, with no surface, which were chosen from 8 for a low energy, a wide gap and few dangling bonds. First the learned potential PET-MAD-S 1.6 quenched them from the melt at about 70 K/ps, with springs to keep hot anions from pairing. r²SCAN then aged each by keeping whichever of over 100 local disturbances lowered it, and r²SCAN+rVV10 relaxed it to zero stress. Plain r²SCAN then relaxed its atoms once more. Each site is a random Si atom of a cell. The film only relaxes about the defect, and isn't melted or annealed with it, so an impurity that was there during growth may be bonded otherwise. Our plane-wave PAW DFT code relaxed each charge at fixed volume and spin, first in r²SCAN (500 eV) from distorted starts and from the neighbouring charges' structures, and then in HSE06 (450 eV) from the best of those, at Γ. Spin–orbit coupling and zero-point motion are left out. Charged cells have Kumagai and Oba's correction, and vertical levels that of Gake et al., both in our own code, with the film's dielectric constants from perturbation theory in r²SCAN, at Γ in one to three of its cells.", "known_error": "In our tests, mostly on vacancies, H and main-group guests in oxides and nitrides, a site's thermodynamic level in HSE06 moved by 0.05 eV in VASP at the same structures (root mean square), by 0.2 in a cell four times as large, and by 0.2 with 60% more starts, which moved a mean of six sites by 0.1. Most hardly moved, and a few by 1 eV or more. Those starts moved HSE06's vertical levels by 0.4 eV, and formation energies in both HSE06 and r²SCAN by 0.2, apart from two sites in Si₃N₄. Where we compared them, HSE06's gaps of such cells lay from about 1.5 eV under measured ones (SiO₂ and AlN) to about 1 over (Nb₂O₅), so whether a level near an edge is in a real film's gap isn't settled.", "check_against_measurements": "In HSE06, eleven vertical levels in amorphous oxides were 0.9 eV from measured absorption, photoemission and detrapping energies (root mean square), which misses our bar of 0.6, though an absorption also has the attraction that these leave out. The error in a change was 1.2 eV, against 2.1 for predicting none. HSE06's thermodynamic levels in two silicate glasses failed against redox potentials in melts: under 80% of pairs were in order, and changes were worse than predicting none. A melt compensates each charge and these cells don't, and the errors follow the defect's charge, by about 1 eV for each unit.", "definitions": "A level is the Fermi level at which two relaxed charges are equal in energy, whatever barrier lies between them. A vertical level keeps the atoms of its first charge, and has no attraction between electron and hole. Each method's edges are its own highest filled and lowest empty levels of the same cell with nothing added. They can be tail states, and they and the film's own traps can lie on the miscoordinated atoms that a fast quench leaves. U is the level at which a charge gains an electron less that at which it loses one. It is given only at sites where every carrier is on or beside the defect, and the spin on the P changes in both steps with no bond between anions made or broken, so its mean needn't be the difference of the mean levels. A carrier counts as spread if under about half of it lies in a sphere of 15 atoms' volume. So small a cell can't hold a shallow, hydrogen-like state. A state with no unpaired electron is spin-restricted. Each method has its own state of each charge, which is the lowest that it found, except that one with a spread carrier has to be 0.7 eV lower to count, and one with a carrier trapped elsewhere 0.5 eV. Charges that weren't tried can be lower, as the film itself can trap further carriers. A bond is any contact within 0.45 Å of the covalent radii's sum that no third atom bridges at over 80°. Formation energies have the Fermi level at the method's own valence edge, and exchange atoms with black P and Si. They leave out what the glass itself gained, where undoing the defect shows a gain. If the P held all the change, its formal valence would be the charge plus 4. An atom's spin or share is that in its Voronoi cell.", "charges_tried": ["+1", "0", "−1"], "site": "4 of 6", "place_angstrom": [4.44, 3.47, 3.1], "bonds_of_the_Si_that_was_there_in_r2scan": "O at 1.59, O at 1.61, O at 1.64, O at 1.71 Å", "the_host_cells_atoms_by_number_of_bonds_in_r2scan": {"O": {"2": 33, "3": 35, "4": 4}, "Si": {"4": 17, "5": 1}, "Zr": {"6": 12, "7": 6}}, "structure_before_relaxing_made_from_the_r2scan_host": {"lattice_angstrom": [[10.846, 0.21, 0.172], [0.213, 11.21, -0.001], [0.174, 0.002, 11.579]], "positions_angstrom": {"O1": [8.57, 2.97, 5.72], "O2": [5.64, 5.41, 5.76], "O3": [2.3, 5.78, 4.35], "O4": [2.47, 7.05, 11.01], "O5": [10.62, 5.9, 10.34], "O6": [0.46, 8.0, 5.78], "O7": [3.17, 10.49, 6.96], "O8": [10.67, 8.79, 9.89], "O9": [7.76, 0.84, 7.7], "O10": [6.37, 3.26, 7.26], "O11": [8.54, 9.72, 11.1], "O12": [6.51, 10.5, 3.13], "O13": [4.88, 1.15, 6.89], "O14": [5.99, 8.44, 1.15], "O15": [8.59, 6.03, 6.88], "O16": [7.96, 0.76, 4.34], "O17": [9.35, 3.87, 8.25], "O18": [7.89, 5.31, 4.38], "O19": [8.63, 9.18, 2.43], "O20": [5.11, 4.96, 3.17], "O21": [10.16, 7.31, 1.25], "O22": [7.58, 3.14, 3.2], "O23": [6.12, 10.3, 8.49], "O24": [3.49, 7.21, 6.15], "O25": [8.72, 9.7, 8.37], "O26": [3.63, 1.15, 0.22], "O27": [5.93, 10.76, 11.04], "O28": [5.2, 2.65, 4.39], "O29": [7.35, 4.81, 9.73], "O30": [5.32, 3.8, 11.09], "O31": [1.43, 4.14, 6.66], "O32": [4.11, 11.25, 4.72], "O33": [5.93, 7.72, 7.25], "O34": [2.47, 8.64, 8.59], "O35": [10.5, 1.64, 6.96], "O36": [5.76, 6.27, 11.53], "O37": [3.07, 11.15, 2.49], "O38": [9.95, 3.52, 11.6], "O39": [9.89, 1.64, 9.59], "O40": [2.86, 3.35, 3.25], "O41": [3.73, 10.82, 9.44], "O42": [1.37, 2.34, 8.55], "O43": [0.93, -0.23, 8.57], "O44": [7.2, 9.99, 6.17], "O45": [10.65, 5.83, 5.38], "O46": [9.45, 0.94, 0.59], "O47": [3.59, 8.78, 3.79], "O48": [9.92, 4.56, 2.79], "O49": [2.41, 6.13, 8.23], "O50": [8.32, 7.53, 9.67], "O51": [2.47, 1.77, 6.2], "O52": [6.78, 0.91, 1.2], "O53": [3.73, 3.32, 7.87], "O54": [5.7, 1.97, 9.26], "O55": [10.0, 10.4, 5.1], "O56": [10.48, 0.89, 3.0], "O57": [1.19, 0.58, 0.6], "O58": [5.08, 2.56, 1.94], "O59": [4.05, 6.93, 2.04], "O60": [4.88, 8.51, 9.91], "O61": [4.96, 5.71, 9.15], "O62": [3.18, 9.71, 0.42], "O63": [10.66, 6.79, 7.75], "O64": [10.86, 9.95, 1.33], "O65": [8.8, 7.97, 5.36], "O66": [7.84, 5.43, 1.69], "O67": [6.12, 7.45, 3.95], "O68": [1.23, 4.86, 1.47], "O69": [7.8, 2.2, 10.7], "O70": [1.63, 10.22, 4.55], "O71": [11.0, 8.53, 3.45], "O72": [11.0, 3.1, 4.73], "Si73": [10.66, 0.35, 1.49], "Si74": [2.9, 11.24, 0.87], "Si75": [9.88, 7.08, 6.23], "Si76": [3.12, 10.29, 3.84], "Si77": [0.23, 1.2, 8.3], "Si78": [0.4, 9.18, 4.62], "Si79": [2.58, 10.24, 8.44], "Si80": [9.07, 8.97, 9.78], "Si81": [10.16, 8.69, 2.05], "Si82": [5.18, 10.12, 9.76], "Si83": [7.49, 10.5, 7.68], "Si84": [3.55, 0.56, 6.19], "Si85": [9.39, 2.11, 11.12], "Si86": [8.33, 4.58, 2.99], "Si87": [2.26, 2.92, 7.33], "Si88": [5.08, 2.43, 7.86], "Si89": [5.85, 5.13, 10.37], "Zr90": [9.0, 5.82, 9.06], "Zr91": [6.68, 3.81, 5.23], "Zr92": [5.59, 1.87, 11.45], "Zr93": [1.73, 6.25, 6.35], "Zr94": [6.93, 6.95, 5.8], "Zr95": [4.05, 6.89, 4.14], "Zr96": [7.11, 10.05, 0.98], "Zr97": [1.15, 4.36, 3.39], "Zr98": [10.35, 5.33, 0.81], "Zr99": [8.01, 9.9, 4.4], "Zr100": [7.82, 2.53, 8.68], "Zr101": [4.26, 7.27, 8.21], "Zr102": [1.16, 7.15, 9.56], "Zr103": [3.88, 7.88, 0.24], "Zr104": [9.87, 1.35, 4.86], "Zr105": [10.11, 4.05, 6.37], "Zr106": [6.4, 1.32, 3.09], "Zr107": [6.13, 6.57, 1.91], "P108": [4.44, 3.47, 3.1]}}, "gap_in_hse06_ev": 5.34, "gap_in_r2scan_ev": 4.04, "levels": [{"charges": "+1/0", "above_valence_edge_in_hse06_ev": 4.38, "below_conduction_edge_in_hse06_ev": 0.95, "above_valence_edge_in_r2scan_ev": 3.87, "notes_on_hse06": ["Here a carrier lies mainly on the film's atoms beyond the defect's first neighbours at charge 0, in a trap that the film has anyway or that the defect made."]}, {"charges": "0/−1", "above_valence_edge_in_hse06_ev": 3.88, "below_conduction_edge_in_hse06_ev": 1.46, "above_valence_edge_in_r2scan_ev": 2.58, "notes_on_hse06": ["Here a carrier lies mainly on the film's atoms beyond the defect's first neighbours at charge 0, in a trap that the film has anyway or that the defect made."]}, {"charges": "+1/−1", "above_valence_edge_in_hse06_ev": 4.13, "below_conduction_edge_in_hse06_ev": 1.21, "above_valence_edge_in_r2scan_ev": 3.22}], "vertical_levels": [{"from_charge": "−1", "to_charge": "0", "above_valence_edge_in_hse06_ev": 1.7, "below_conduction_edge_in_hse06_ev": 3.64}], "states_in_hse06": [{"charge": "+1", "unpaired_electrons": 0, "lowest_of_the_charges_tried_at_fermi_levels": "below 4.13 eV", "formation_energy_in_r2scan_ev": -0.55, "correction_included_in_hse06_ev": 0.15, "bonds_of_the_added_P": "O at 1.50, O at 1.53, O at 1.53, O at 1.61 Å", "unpaired_electrons_tried_in_either_method": [0], "starts": {"HSE06": 2, "r²SCAN": 9}, "largest_force_ev_per_angstrom": 0.016, "relaxed_positions_of_atoms_that_moved_over_0.15_angstrom": {"O2": [5.77, 5.29, 5.89], "O3": [2.17, 5.78, 4.27], "O15": [8.47, 6.25, 7.01], "O20": [4.98, 4.87, 3.22], "O33": [5.8, 7.78, 7.14], "O45": [10.56, 5.77, 5.51], "O67": [5.96, 7.33, 3.93], "Zr95": [3.9, 6.95, 4.04], "Zr105": [10.24, 3.92, 6.42]}}, {"charge": "0", "unpaired_electrons": 1, "carriers": "some trapped elsewhere in the film", "formation_energy_in_r2scan_ev": 3.32, "bonds_of_the_added_P": "O at 1.51, O at 1.52, O at 1.53, O at 1.59 Å", "atoms_with_most_spin": [{"atom": "Zr91", "spin": 0.35, "from_the_added_atom_angstrom": 3.2, "bonds": "O at 2.06, O at 2.10, O at 2.11, O at 2.14, O at 2.17, O at 2.33 Å"}, {"atom": "Zr94", "spin": 0.3, "from_the_added_atom_angstrom": 5.0, "bonds": "O at 1.94, O at 2.09, O at 2.13, O at 2.19, O at 2.22, O at 2.23 Å"}], "other_minima": [{"uncorrected_energy_over_this_in_hse06_ev": 0.56, "unpaired_electrons": 1, "carriers": "on or beside the defect"}], "unpaired_electrons_tried_in_either_method": [1], "starts": {"HSE06": 2, "r²SCAN": 14}, "largest_force_ev_per_angstrom": 0.024, "relaxed_positions_of_atoms_that_moved_over_0.15_angstrom": {"O2": [5.37, 5.42, 5.38], "O20": [4.92, 4.84, 2.91], "O28": [5.07, 2.75, 4.33], "O33": [5.95, 7.52, 7.2], "O37": [3.19, 11.02, 2.48], "O47": [3.74, 8.73, 3.93], "O67": [6.18, 7.33, 3.83], "Zr94": [6.95, 6.73, 5.73]}}, {"charge": "−1", "unpaired_electrons": 0, "carriers": "on or beside the defect", "lowest_of_the_charges_tried_at_fermi_levels": "above 4.13 eV", "formation_energy_in_r2scan_ev": 5.9, "correction_included_in_hse06_ev": 0.15, "bonds_of_the_added_P": "O at 1.62, O at 1.62, O at 1.69 Å", "other_minima": [{"uncorrected_energy_over_this_in_hse06_ev": 0.76, "unpaired_electrons": 0, "carriers": "some trapped elsewhere in the film"}, {"uncorrected_energy_over_this_in_hse06_ev": 0.93, "unpaired_electrons": 2, "carriers": "some trapped elsewhere in the film"}], "unpaired_electrons_tried_in_either_method": [0, 2], "starts": {"HSE06": 3, "r²SCAN": 31}, "largest_force_ev_per_angstrom": 0.046, "relaxed_positions_of_atoms_that_moved_over_0.15_angstrom": {"O2": [5.52, 5.44, 5.62], "O15": [8.46, 6.21, 7.0], "O16": [8.07, 0.75, 4.19], "O28": [5.51, 2.32, 4.63], "O33": [5.81, 7.73, 7.15], "O37": [3.06, 10.97, 2.52], "O40": [3.03, 3.43, 3.08], "O45": [10.55, 5.8, 5.52], "O47": [3.6, 8.64, 3.91], "Si76": [3.13, 10.15, 3.9], "Zr95": [4.06, 6.73, 4.18], "Zr97": [1.24, 4.25, 3.33], "P108": [4.17, 3.97, 2.07]}}]}